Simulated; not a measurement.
{"formula": "BaV8O21", "space_group": "P-1", "property": "point defect", "of": {"defect": "F on O's site", "site": ["O", "2i", 0.321, 0.6861, 0.7428]}, "method": {"name": "r²SCAN supercell at one k-point, searched from several starting structures in PBEsol, relaxed in VASP, given its energies by single points in our DFT code, corrected for its size, and set against HSE06's band edges", "program": "VASP 6.6.1 for the supercells' structures, with our DFT code for their energies, our DFT code for the band edges and the permittivity, and pydefect 0.10.1 for the correction", "known_error": "Twenty donors' levels were 0.15 eV from measured ones on average, but the seven deeper than 0.1 eV were 0.4 off and the worst 1.4; formation energies were 0.5 eV off for Schottky and Frenkel pairs, nearly all in halides, and a like calculation of neutral oxygen vacancies was 0.8 eV off. All those tests but the oxygen vacancies' had VASP's energies for the supercells, and not our DFT code's. The cells weren't relaxed again in our DFT code, which would usually change the energies only slightly."}, "notes": ["Charges from +1 to −1 were calculated, in a supercell of 120 atoms whose images lie 9.2 Å apart. There, at one mean-value k-point, away from Γ, VASP relaxed 13 defect structures with PBEsol, and then, with r²SCAN, the best at each charge that the defect held. A relaxation stops, often at its first step in the second functional, once it is predicted to gain under 4 meV more in the first or 8 meV in the second, and that gain is counted. One that runs out of steps may have up to 50 meV left. The size correction (after Kumagai and Oba) uses a static permittivity of 13 to 31 by axis. Of three sites it is on the one that is lowest at a charge of +1, by 0.74 and 0.80 eV in PBEsol. Its other charges were started only there, and on another site its levels may differ. Of the 22 sites that O has, only three were calculated.", "But for a few atoms, the crystal's cell is nearly 2 copies of a smaller one. The smaller cell's bands and phonon branches are folded into this one's zone, so a gap may be direct, or a state or mode lie at Γ, only by that folding.", "The remaining notes are on the crystal's structure and ground state.", "The gap in r²SCAN is typically 20 to 30% too narrow, by our tests."], "caution": "Some of these results are doubtful; see the notes after them.", "structure": {"cell": {"a": 7.108, "b": 7.745, "c": 14.863, "alpha": 89.04, "beta": 89.86, "gamma": 76.87}, "sites": [["Ba", "2i", 0.2364, 0.053, 0.689], ["V", "2i", 0.0445, 0.8197, 0.9249], ["V", "2i", 0.083, 0.6637, 0.5214], ["V", "2i", 0.0712, 0.6195, 0.7293], ["V", "2i", 0.1568, 0.3772, 0.9275], ["V", "2i", 0.3426, 0.625, 0.0725], ["V", "2i", 0.4306, 0.3813, 0.269], ["V", "2i", 0.4117, 0.3397, 0.4762], ["V", "2i", 0.4553, 0.1803, 0.0753], ["O", "1a", 0, 0, 0], ["O", "1d", 0.5, 0, 0], ["O", "2i", 0.0249, 0.9098, 0.8264], ["O", "2i", 0.0319, 0.8154, 0.4455], ["O", "2i", 0.0639, 0.7698, 0.6242], ["O", "2i", 0.0959, 0.6111, 0.0335], ["O", "2i", 0.1071, 0.5716, 0.8587], ["O", "2i", 0.1423, 0.4236, 0.4667], ["O", "2i", 0.1325, 0.4251, 0.6878], ["O", "2i", 0.1727, 0.3335, 0.2611], ["O", "2i", 0.1913, 0.2344, 0.0492], ["O", "2i", 0.1931, 0.2236, 0.8555], ["O", "2i", 0.303, 0.7777, 0.1427], ["O", "2i", 0.3086, 0.765, 0.9514], ["O", "2i", 0.321, 0.6861, 0.7428], ["O", "2i", 0.3526, 0.5862, 0.523], ["O", "2i", 0.3907, 0.5706, 0.3123], ["O", "2i", 0.3927, 0.4274, 0.1408], ["O", "2i", 0.4026, 0.3872, 0.9652], ["O", "2i", 0.4324, 0.191, 0.5536], ["O", "2i", 0.4489, 0.2289, 0.3752], ["O", "2i", 0.4837, 0.0892, 0.1734]], "relaxed_in": "r²SCAN", "starting_structure": "a calculated one from the Materials Project"}, "values": {"host_band_gap_eV": 2.41, "stable_charges": [1, 0], "further_charges_may_be_stable": true, "transition_levels": [{"charges": "+1/0", "above_valence_band_eV": 2.37, "below_conduction_band_eV": 0.05, "kind": "shallow donor"}], "formation_energy_with_fermi_level_at_valence_band_top_eV": {"+1": -2.43, "0": -0.07}, "formation_energy_with_fermi_level_in_mid_gap_eV": -1.23, "growth_for_these_energies": {"favours_the_defect": "most", "chemical_potentials_from_elements_at_0_K_eV": {"F": -2.78, "O": -1.18}, "in_equilibrium_with": ["the phases into which the crystal would decompose, in its place", "solid BaV₂O₆ from the Materials Project", "solid V₂O₅ from our own calculations", "solid BaV₃O₈ from the Materials Project", "solid Ba₂VOF₆ (structure by analogy)"]}}, "ground_state": {"method": "r²SCAN", "program": "our DFT code", "energy_above_hull_meV_per_atom": 9, "magnetic_order": "none"}, "notes_on_the_results": {"notes": ["Aligned by the mean electrostatic potential, HSE06's valence-band top lies 0.59 eV below r²SCAN's, and its conduction-band bottom 0.46 eV above r²SCAN's, whose gap is 1.37 eV with the supercell's settings. Unless it is said below, a deep level stays put while those edges move, so its depth changes by that edge's shift.", "The formation energies and levels are from single points in our DFT code with r²SCAN, at the same k-point, on the structures that VASP relaxed: the perfect cell's and the defect's at a charge of +1, and also as the trapped electron distorts it. The elements' energies are our DFT code's too, as the chemical potentials are. The structures, the spins, the orbitals that decide which states count and the band masses are VASP's. So are r²SCAN's own gap and band edges above, and the energy by which the perfect crystal traps a carrier, which therefore compares only roughly with the energies here.", "The level (+1/0) is shallow: no deeper state of its electron was found by a search that began in PBEsol, and a hydrogen-like model with a calculated band mass of 1.5 free-electron masses binds it by roughly 0.046 eV.", "At a charge of +1, it has 2 V at 1.97 to 2.02 Å, where O had 2 V at 1.73 to 1.97 Å.", "These energies put the crystal 9 meV per atom above its competing phases of other formulas, which is within the functional's error, so it is taken as level with them, which narrows the chemical potentials' range or fixes them.", "At a charge of −1 the extra electrons spread widely from each of the search's usual starting structures that settled in PBEsol, whose conduction band lies too low. So four distorted starting structures were relaxed again at a k-point where that band lies 0.27 eV higher. None gave a settled structure with those electrons localised in the gap. A DX centre isn't ruled out.", "F₂ and O₂ are taken as no richer than at 1000 K and 1 bar, and all else is at 0 K. When neutral it costs about nothing, so it mixes freely with the host.", "By this method, one electron traps itself in the perfect crystal by perhaps 0.18 eV, which is more than a shallow level here binds it. So it may trap itself beside the defect too, and that level be deeper. Only the nearest neighbours are listed, so longer bonds may be left out. In such a compound of V, HSE06's gap may be too wide as well as too narrow, and the levels' depths err with it. The edges' error also passes into the formation energies of charged states, and of those with a shallow or localised carrier."]}, "run_times": {"this_property": ["Our DFT code, r²SCAN single point (60 atoms, 18 k-points): 47 s on 4 vCPUs (Intel Xeon 6975P-C).", "Our DFT code, HSE06 single point (60 atoms, 12 k-points): 5.7 min on 32 vCPUs (Intel Xeon).", "Our DFT code, r²SCAN single point with band energies (60 atoms, 24 k-points, bands at 4 k-points): 18 s on 16 vCPUs (AMD EPYC).", "Our DFT code, r²SCAN DFPT Γ-point phonons, permittivity and Born charges with their ground state (60 atoms, 32 k-points, further k-points of its own for the field's response): 32 min on 16 vCPUs (AMD EPYC).", "pydefect, finite-size charge corrections, 16 runs: 2 to 5 s each on 4 vCPUs, summing to 46 s.", "Our DFT code, r²SCAN single point, 3 runs (120 atoms, 1 k-point): from 84 s to 3.2 min (charged cell) on 4 vCPUs (Intel Xeon), summing to 6.7 min.", "Our DFT code, r²SCAN single point with band energies (60 atoms, 24 k-points, bands at 12 k-points): 86 s on 4 vCPUs (Intel Xeon).", "Its runs, timed or not, include those on the perfect crystal, and any on an element, but not those behind its hull of competing phases."]}}